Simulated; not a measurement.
{"compound": "Al2(C7H17N2O)2(Me)4", "formula": "C18H46Al2N4O2", "g_per_mol": 404.6, "ligands_with_charges_guessed_from_their_bond_lengths": {"C7H17N2O": "CN(C)CC([O-])CN(C)C, bound by 1 O to 2 metal atoms in the start", "Me": "[CH3-], bound by 1 C in the start"}, "crystal": "This packing is hypothetical. The start is the measured structure of In2(C7H17N2O)2(Me)4 (at 150 K, Basharat et al., 2007, doi:10.1021/ic701372b; COD 4339029), with its In replaced by Al. A real crystal of the compound, if there is one, may pack or join in another way, which would probably make it less volatile. Some of its sites were disordered, and only one of each was kept. As it's used here, it's in P-1 and is made of molecules, with 1 C18H46Al2N4O2 in a primitive cell.", "method": "Plane-wave PAW DFT in VASP 6.6.1, at 520 eV, without spin–orbit coupling. rev-vdW-DF2 relaxed the crystal, with its cell and in its starting symmetry unless a mode at Γ proved clearly unstable, and the free molecule. r²SCAN-D4, r²SCAN+rVV10 and, in all but the dearest crystals, PBE0-D4 are single points on those structures. The compound is taken to stay this crystal and to evaporate whole: melting, other crystal forms, the loss of a ligand and decomposition weren't calculated, so a value doesn't show that it can be sublimed. Each molecule is in a cube that keeps it over 9 Å from its images, with a dipole correction. The crystal's k-mesh is 2×2×2 for its energies, in a primitive cell of 7.9×8.3×10.2 Å. PBE0's exact exchange is cut off at 7 Å in both phases. No other size of molecule was tried in the vapour. Every method shares rev-vdW-DF2's harmonic vibrations. The crystal has no thermal expansion or disorder, which overstates the entropy of sublimation and the pressure. The gas is ideal, with one conformer and any mirror image. Above its melting point the real pressure is the liquid's, which is lower. The vibrations come from finite differences, of 0.007 Å in the gas and 0.007 Å in the crystal, in a cell of 216 atoms at one k-point, with Phonopy and no dipole–dipole correction. Imaginary modes count as real, and none as under 8 cm⁻¹. By our own approximation, each group that can turn has a weak further spring, so that its entropy tends to a free rotor's and doesn't grow without limit.", "known_errors": ["In a check against measurements, rev-vdW-DF2 met our marks for enthalpies and temperatures, but missed our mark for changes between like compounds. They're mostly halides, carbonyls, cyclopentadienyls and β-diketonates, with no amide or alkoxide. Some vibrations, single points and gases' shapes were redone after its first scores.", "On 69 measured crystals the enthalpy's mean error was 13% in rev-vdW-DF2, 13% in r²SCAN-D4, 19% in r²SCAN+rVV10 and 11% in PBE0-D4, with biases of +8%, +3%, +17% and +3%. Part of that is the measurements', as two of one compound differ by 13% on average, in the 39 that have several. In rev-vdW-DF2 the change between 92 like pairs was off by 14 kJ/mol (81% of its mean size), with the right sign in 40 of the 53 changes of 10 kJ/mol or more.", "On 29, the kelvins at which a measured pressure is reached were off by 8%, 12%, 8% and 12%, in that order of methods, and the pressures by a mean 1.0, 1.6, 1.0 and 1.7 powers of ten. For the 16 metal-organics, hypothetical packings included, log10 of the calculated pressure over the measured one averaged +1.2, +1.9, +0.1 and +2.4, and 9 M(acac)3's entropies of sublimation were 12 to 20% too high, which r²SCAN+rVV10's high enthalpies offset.", "Hypothetical packings were off by 24% in 25 enthalpies and 15% in 6 temperatures, in rev-vdW-DF2. The worst temperature, ZrBr4's, was off by -44%.", "A second DFT program, our DFT code, repeated 44 early crystals' static energies on the same structures. It differed by a mean 1.5% in r²SCAN+rVV10, but was always lower in rev-vdW-DF2: by 4 to 7% for compounds with carbon, and by up to 18% for halides.", "In small crystals, 680 eV (six tested) or finer grids (five) moved the static energies by 0.6% at most. Another 3 Å on the least vacuum and the mesh's least repeat (eleven) moved them by up to 0.3%, or 2% in SbI3. A larger cell for the vibrations moved six crystals' entropies by up to 1.6%, and their lowest optical modes by up to 7%, but in 39 whose first cell had forces of over 0.04 eV/Å it moved the entropy by up to 6%, and in 17 of those a low mode by 10 to 58%. ", "For a random 30 early molecules of over 35 atoms, a longer search of the gas's shapes, from another seed, gained at most 0.6 kJ/mol (0.3% of the static energy). "], "spin": {"net_unpaired_electrons": "0", "about": "No other spin of the crystal's own molecule was calculated. The monomer's spin was chosen separately."}, "sublimation": [{"change": "Al2(C7H17N2O)2(Me)4, crystal → Al2(C7H17N2O)2(Me)4, gas", "static_energy_kJ_per_mol": {"rev-vdW-DF2": 132.7, "r²SCAN-D4": 115.4, "r²SCAN+rVV10": 138.1, "PBE0-D4": 102.4, "range": "35.7 kJ/mol, 29% of their mean size"}, "enthalpy_at_298_K_kJ_per_mol": {"rev-vdW-DF2": 130.3, "r²SCAN-D4": 112.9, "r²SCAN+rVV10": 135.7, "PBE0-D4": 100.0, "range": "35.7 kJ/mol, 30% of their mean size"}, "entropy_at_298_K_and_1_bar_J_per_mol_K": 265, "zero_point_change_kJ_per_mol": -2.0}, {"change": "1/2 Al2(C7H17N2O)2(Me)4, crystal → AlC9H23N2O (the monomer), gas", "static_energy_kJ_per_mol": {"rev-vdW-DF2": 131.4, "r²SCAN-D4": 127.0, "r²SCAN+rVV10": 140.4, "PBE0-D4": 118.1, "range": "22.3 kJ/mol, 17% of their mean size"}, "enthalpy_at_298_K_kJ_per_mol": {"rev-vdW-DF2": 126.3, "r²SCAN-D4": 121.8, "r²SCAN+rVV10": 135.2, "PBE0-D4": 113.0, "range": "22.2 kJ/mol, 18% of their mean size"}, "entropy_at_298_K_and_1_bar_J_per_mol_K": 240, "zero_point_change_kJ_per_mol": -5.4}], "vapour_pressure_over_the_crystal": {"°C": [25, 75, 125, 175], "log10_Pa": {"r²SCAN-D4": [-0.9, 1.9, 4.0, 5.6], "r²SCAN+rVV10": [-4.9, -1.5, 1.0, 3.0], "PBE0-D4": [1.3, 3.8, 5.7, 7.1]}, "K_at_which_it_is_133_Pa_(1_Torr)": {"rev-vdW-DF2": 406, "r²SCAN-D4": 353, "r²SCAN+rVV10": 424, "PBE0-D4": 312, "range": "112 K, 30% of their mean size"}, "share_of_the_molecules_there": {"Al2(C7H17N2O)2(Me)4": {"rev-vdW-DF2": 0.86, "r²SCAN-D4": 1.0, "r²SCAN+rVV10": 0.95, "PBE0-D4": 1.0}, "AlC9H23N2O (the monomer)": {"rev-vdW-DF2": 0.14, "r²SCAN-D4": 0.0023, "r²SCAN+rVV10": 0.053, "PBE0-D4": 0.00033}}}, "parts_of_the_first_static_energy_kJ_per_mol": {"parting_the_rigid_molecules_in_rev-vdW-DF2": 155.5, "their_relaxing_in_the_gas_in_rev-vdW-DF2": -22.8, "the_D4_term_of_r²SCAN-D4": 89.2, "the_D4_term_of_PBE0-D4": 137.5}, "in_rev-vdW-DF2": {"mean_bonds_Å": {"relaxed_crystal": {"Al–O": 1.911, "Al–C": 1.99}, "gas": {"Al–O": 1.923, "Al–C": 1.997}}, "crystal": {"density_g_per_cm3": 1.13, "short_contacts_between_molecules_Å": {"C···H": 2.71, "H···H": 2.23, "N···H": 2.75, "Al···C": 4.27}, "lowest_optical_modes_at_Γ_cm-1": "40 45 49 54 62 70 85 91 100 113 113 120", "space_group": "P-1", "hall_symbol": "-P 1", "cell_Å_and_degrees": [7.929, 8.345, 9.749, 68.254, 85.552, 83.189], "fractional_sites": "Al 0.5729 0.5737 0.3463; O 0.6007 0.3757 0.5195; N 0.8135 0.3973 0.2772; N 0.6655 0.0509 0.8016; C 0.9818 0.4442 0.2938; C 0.8069 0.3951 0.1277; C 0.8223 0.0563 0.8680; C 0.5913 0.8899 0.8876; C 0.7826 0.2273 0.3891; C 0.6928 0.0652 0.6480; C 0.7370 0.2421 0.5394; C 0.4311 0.5363 0.2039; C 0.7299 0.7550 0.3159; H 0.0032 0.5703 0.2078; H 0.9903 0.4544 0.4021; H 0.0842 0.3466 0.2822; H 0.6851 0.3544 0.1134; H 0.9116 0.3055 0.1061; H 0.8189 0.5262 0.0456; H 0.9170 0.9440 0.8732; H 0.7940 0.0531 0.9813; H 0.8825 0.1753 0.8047; H 0.5735 0.8757 0.0044; H 0.6733 0.7740 0.8822; H 0.4664 0.8904 0.8451; H 0.6733 0.1820 0.3551; H 0.8938 0.1302 0.3964; H 0.5758 0.0354 0.6116; H 0.7965 0.9662 0.6378; H 0.8481 0.2794 0.5792; H 0.3027 0.6033 0.2032; H 0.4150 0.3969 0.2369; H 0.4809 0.5806 0.0887; H 0.8271 0.7105 0.4011; H 0.6623 0.8744 0.3243; H 0.7992 0.7933 0.2076"}, "gas": {"Al2(C7H17N2O)2(Me)4": {"search": "The learned potential OrbMol-v2 relaxed 72 shaken starts, with any groups turned, and no other isomer tried. DFT relaxed the shape that it has in the crystal's start, and the potential's lowest. The second ended lower, by 13.8 kJ/mol.", "ligand_atoms_at_bonding_distance": "Al has 2 C and 1 N and 2 O (×2)", "dipole_D": 1.22, "symmetry_within_0.3_Å": {"symmetry_number": 1, "is_chiral": true}, "lowest_modes_cm-1": "15 26 38 46 51 65 67 70 83 94 112 113", "structure_Å": "Al -0.936 -0.927 -0.674; Al 0.744 0.358 1.467; O -1.107 0.220 0.818; O 0.870 -0.273 -0.298; N -2.952 -1.508 0.121; N -3.045 2.670 0.499; N 3.384 -0.151 -3.038; N 2.944 -0.282 1.324; C -2.807 -2.498 1.206; C -3.861 -2.029 -0.912; C -1.888 3.098 -0.285; C -3.899 3.809 0.805; C 3.436 0.686 -4.229; C 3.664 -1.541 -3.379; C 3.073 -1.724 1.610; C 3.868 0.469 2.186; C -3.445 -0.226 0.652; C -2.684 1.929 1.705; C 2.099 -0.002 -2.359; C 3.226 -0.012 -0.100; C -2.347 0.446 1.481; C 2.095 -0.589 -0.946; C -1.549 -0.016 -2.336; C -0.369 -2.846 -0.805; C 0.462 -0.742 3.112; C 1.147 2.294 1.683; H -2.474 -3.455 0.785; H -2.054 -2.158 1.930; H -3.772 -2.647 1.729; H -3.970 -1.286 -1.712; H -4.858 -2.258 -0.489; H -3.437 -2.949 -1.339; H -1.287 3.871 0.246; H -2.234 3.525 -1.239; H -1.237 2.242 -0.500; H -4.199 4.304 -0.132; H -3.390 4.571 1.443; H -4.808 3.474 1.326; H 4.426 0.598 -4.701; H 3.275 1.739 -3.953; H 2.666 0.404 -4.984; H 3.718 -2.163 -2.474; H 2.886 -1.977 -4.050; H 4.635 -1.605 -3.891; H 4.076 -2.093 1.317; H 2.926 -1.895 2.683; H 2.307 -2.293 1.065; H 3.576 0.335 3.237; H 4.911 0.119 2.055; H 3.815 1.537 1.939; H -3.687 0.432 -0.196; H -4.364 -0.366 1.258; H -3.559 1.942 2.378; H -1.850 2.409 2.263; H 1.268 -0.461 -2.945; H 1.874 1.075 -2.268; H 3.256 1.082 -0.235; H 4.208 -0.421 -0.408; H -2.295 -0.011 2.490; H 2.192 -1.690 -1.004; H -0.837 0.767 -2.652; H -2.525 0.492 -2.235; H -1.643 -0.716 -3.186; H 0.029 -3.259 0.141; H 0.442 -2.949 -1.551; H -1.163 -3.538 -1.139; H -0.433 -0.395 3.661; H 0.301 -1.818 2.908; H 1.295 -0.680 3.834; H 1.650 2.735 0.802; H 0.240 2.897 1.844; H 1.798 2.487 2.553"}, "AlC9H23N2O (the monomer)": {"search": "The learned potential OrbMol-v2 relaxed 48 shaken starts, with its groups turned and its ligands swung about the metal. DFT relaxed the shape that it has in the crystal's start, and the potential's lowest. The second ended lower, by 7.6 kJ/mol. The potential then pulled loose donor atoms onto the metal, and searched again if that helped. DFT relaxed the result, which lowered it by 4.3 kJ/mol.", "net_unpaired_electrons": 0, "ligand_atoms_at_bonding_distance": "Al has 2 C and 1 N and 1 O", "dipole_D": 4.64, "symmetry_within_0.3_Å": {"symmetry_number": 1, "is_chiral": true}, "lowest_modes_cm-1": "26 64 71 94 111 134 137 152 154 179 196 208", "structure_Å": "Al 0.610 -0.448 1.497; O 0.776 0.951 0.416; N -1.663 1.688 -1.273; N 0.708 -1.638 -0.204; C -1.921 2.434 -0.043; C -2.549 2.137 -2.337; C 2.120 -1.916 -0.552; C -0.050 -2.903 -0.131; C -1.197 -0.728 2.249; C 2.166 -0.868 2.637; C -0.258 1.743 -1.672; C 0.094 -0.703 -1.191; C 0.644 0.719 -0.965; H -2.959 2.262 0.281; H -1.236 2.099 0.743; H -1.779 3.531 -0.190; H -2.401 1.525 -3.240; H -2.387 3.207 -2.611; H -3.596 2.029 -2.014; H 2.558 -2.580 0.204; H 2.689 -0.978 -0.566; H 2.182 -2.398 -1.545; H -0.024 -3.432 -1.101; H -1.092 -2.688 0.140; H 0.393 -3.550 0.639; H -1.314 -1.708 2.744; H -2.000 -0.637 1.496; H -1.413 0.033 3.021; H 3.136 -0.655 2.157; H 2.181 -1.926 2.955; H 2.137 -0.273 3.567; H -0.200 1.538 -2.756; H 0.176 2.756 -1.510; H -0.991 -0.679 -1.002; H 0.273 -1.065 -2.222; H 1.640 0.812 -1.457"}}}, "run_times": ["r²SCAN single point on a molecule, to choose its spin, in VASP (72 atoms): 48 s on 32 vCPUs (AMD EPYC).", "rev-vdW-DF2 relaxation of a crystal and its cell in VASP (72 atoms): 578 s on 16 vCPUs (AMD EPYC).", "rev-vdW-DF2 force constants of a crystal by finite differences in VASP, 4 runs (216 atoms): 2,228 to 3,222 s each on 32 vCPUs (AMD EPYC).", "phonons and free energies from the force constants, in Phonopy (72 atoms): 5 s on 4 vCPUs (AMD EPYC).", "single points on a crystal, up to r²SCAN+rVV10, in VASP (72 atoms): 231 s on 16 vCPUs (AMD EPYC).", "single points on a crystal, up to PBE0, in VASP (72 atoms): 1,096 s on 16 vCPUs (AMD EPYC).", "rev-vdW-DF2 single point on a molecule in its crystal's shape, in VASP (72 atoms): 143 s on 32 vCPUs (AMD EPYC).", "a search of a molecule's shapes, with the learned potential OrbMol-v2, 4 runs (36 to 72 atoms): 153 to 634 s each on 8 vCPUs (AMD EPYC, Intel Xeon).", "rev-vdW-DF2 relaxation of a molecule in VASP, 2 runs (72 atoms): 865 to 868 s each on 32 vCPUs (AMD EPYC).", "rev-vdW-DF2 force constants of a molecule by finite differences in VASP, 17 runs (72 atoms): 1,154 to 2,322 s each on 32 vCPUs (AMD EPYC, Intel Xeon).", "single points on a molecule, up to r²SCAN+rVV10, in VASP (72 atoms): 396 s on 32 vCPUs (AMD EPYC).", "single points on a molecule, up to PBE0, in VASP (72 atoms): 347 s on 32 vCPUs (AMD EPYC).", "r²SCAN single point on a molecule, to choose its spin, in VASP (36 atoms): 52 s on 16 vCPUs (AMD EPYC).", "rev-vdW-DF2 relaxation of a molecule in VASP, 3 runs (36 atoms): 395 to 1,616 s each on 16 vCPUs (AMD EPYC).", "rev-vdW-DF2 force constants of a molecule by finite differences in VASP, 5 runs (36 atoms): 1,280 to 1,653 s each on 16 vCPUs (AMD EPYC, Intel Xeon).", "single points on a molecule, up to r²SCAN+rVV10, in VASP (36 atoms): 203 s on 16 vCPUs (AMD EPYC).", "single points on a molecule, up to PBE0, in VASP (36 atoms): 234 s on 16 vCPUs (AMD EPYC)."]}